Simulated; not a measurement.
{"formula": "BaNi2Sb2", "space_group": "I4/mmm", "property": "band gap", "method": {"name": "HSE06, without phonons or spin–orbit coupling", "program": "dft", "known_error": "In our tests HSE06 closed several narrow gaps, of up to 0.3 eV, and an optical one of 0.75 eV. A zero can also be false where the real crystal has a lower symmetry."}, "values": {"band_gap_eV": 0.0, "band_gap_with_spin_orbit_eV": null}, "structure": {"cell": {"a": 4.51, "c": 11.284}, "sites": [["Ba", "2a", 0, 0, 0], ["Ni", "4d", 0, 0.5, 0.25], ["Sb", "4e", 0, 0, 0.3512]], "relaxed_in": "r²SCAN", "starting_structure": "a calculated one from the Open Quantum Materials Database"}, "ground_state": {"method": "r²SCAN", "program": "dft", "energy_above_hull_meV_per_atom": 20, "band_gap_eV": 0.0, "band_gap_with_spin_orbit_eV": 0.0, "magnetic_order": "none"}, "notes_on_the_results": {"notes": ["HSE06 with spin–orbit coupling wasn't run, since so plain a metal would have no gap with it either.", "The remaining notes are on the crystal's structure and ground state.", "The crystal lies 20 meV per atom above another structure of this formula, one built by analogy with a form of BaNi₂As₂, in space group C2/m."]}, "run_times": {"this_property": ["HSE06 single point with band energies (5 atoms, 147 k-points, bands at 8 k-points): 12 s on 16 vCPUs (AMD EPYC)."]}}